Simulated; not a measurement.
{"material": "amorphous SiO₂/largely crystalline HfO₂ with an oxide layer of 75% Zr and 25% Hg", "family": "dipole layers between amorphous silica and largely crystalline hafnia", "design": {"dopant": "Zr", "codopant": "Hg", "share": 25}, "added_cations_1e14_per_cm2": {"Hg": 1.81, "Zr": 5.44}, "method": "Learned potentials made this structure. NEP89 quenched the two films, and PET-MAD relaxed them, and then, with every mass set to 25 u, melted the middle of the stack at 5000 K, held it at 3200 K for 4.5 ps, cooled it to 1400 K in 9 ps and then to 100 K, and relaxed it. r²SCAN at 500 eV (PAW, Γ point, dipole correction) then relaxed it for up to 12 steps, towards 0.12 eV/Å. Atoms tagged 0 stayed where the potentials put them, and those tagged 2 moved as one body. The undoped stacks' and crystalline oxides' values were calculated beforehand in the DFT code, with the same PAW files. A threshold shift is the vacuum step of a blank, which is the same stack with a layer of HfO₂, less this stack's.", "check_against_measurements": "This method missed its check: for six elements, differences between mean shifts were 0.32 V off, where 0.25 was allowed and predicting no change gives 0.44. That supports a large change's direction, and not its size. The other quantities are unchecked. No measured shift was compared for Hg. No measured shift was compared for Zr.", "limits": "There is no silicon channel, gate metal or fixed charge, and the layer was put at the interface by hand. The potentials have no explicit long-range electrostatics. PET-MAD's energies favour large dipoles more than r²SCAN's do, so it probably exaggerates differences between layers. The slab's free faces can set its gap. The melt's height is fixed by an assumed volume for each oxide, which the added thickness mostly repeats.", "note": "This is one small glass. Its step scatters from glass to glass by 0.6 to 1.2 V, depending on the layer, so only the mean of many is a prediction. A state's shares are as the DFT code divides it among the atoms, and another division would give other shares.", "zero_of_the_shifts": "The blank only adds HfO₂ to HfO₂, which should shift nothing, yet its vacuum step lies 0.26 ± 0.05 V from that of the stack with no layer, for an unknown cause. So the zero of these shifts is unsure by about that much, and those from the blank were mostly more negative than the measured ones.", "threshold_shift_of_all_cells_V": {"mean": -0.465, "standard_error": 0.078, "cells": 104, "mean_from_the_stack_with_no_layer": -0.166}, "r2SCAN": {"vacuum_step_hafnia_less_silica_eV": -1.459, "slab_gap_eV": 2.899, "highest_filled_state_shares": {"O": 0.95, "Si": 0.0, "Hf": 0.05, "Zr": 0.0, "Hg": 0.0}, "lowest_empty_state_shares": {"O": 0.47, "Si": 0.01, "Hf": 0.07, "Zr": 0.07, "Hg": 0.39}, "threshold_shift_V": -0.185, "largest_force_left_eV_per_angstrom": 0.058, "dopants": {"Hg": {"effective_coordination_number": 3.85, "oxygen_bond_angstrom": 2.205, "share_of_its_oxygens_on_Si": 0.22, "share_of_its_oxygens_on_Hf": 0.78}, "Zr": {"effective_coordination_number": 5.07, "oxygen_bond_angstrom": 2.073, "share_of_its_oxygens_on_Si": 0.35, "share_of_its_oxygens_on_Hf": 0.69}}, "Si_O_Si_bridges": 42, "oxygens_on_one_Si": 12, "O_O_bonds": 0}, "structure_from_the_learned_potentials": {"cell_angstrom": [10.5, 10.5, 29.0], "elements": "O Si Si O O Si Si O O Si O O Si O O O O O Si O O O O O O O O O Si O O Si O O O Si Si O O O Si O O O Si O O Si O O Si Si Si O Si O O O O Si O O Si Si Si O Si Si O O O O O O Hf O Hf Hf O O O O Hf Hf O Hf O O O O O O Hf Hf O O Hf Hf O O Hf O O Hf Hf O O O O Hf Hf O O Hf O O Hf O O O O O Hf O O Hf O Hf O Hf O O O O Hf O O O Hf O O O O Hf O Zr O O Hg Zr O O O O Zr O O O O Zr O Zr O O Zr Hg", "tags": "0111010000010110100011110101010100000000111101111010001110010101110110011122112221212211122212112211221222211112112111221212121112222212112211211111111111111111111111", "positions_angstrom": [[0.079, 10.281, 7.734], [7.23, 7.332, 16.742], [6.856, 5.965, 10.961], [1.276, 3.818, 9.923], [1.404, 2.57, 7.53], [6.987, 3.568, 9.148], [5.028, 10.358, 7.098], [2.867, 2.865, 5.42], [10.083, 4.404, 7.754], [9.795, 4.608, 6.142], [2.537, 8.238, 8.502], [8.431, 3.2, 9.831], [1.362, 2.436, 5.909], [9.115, 9.258, 11.792], [4.921, 0.709, 11.138], [9.0, 10.304, 5.575], [8.007, 7.082, 10.731], [5.268, 10.115, 8.677], [1.043, 3.939, 8.33], [8.203, 4.44, 5.791], [8.646, 9.169, 9.216], [5.492, 6.698, 11.447], [9.733, 2.527, 12.22], [0.624, 8.806, 10.197], [4.459, 1.349, 6.795], [0.959, 0.072, 12.072], [0.972, 0.906, 5.518], [4.12, 8.806, 10.783], [0.024, 10.211, 6.096], [2.401, 4.562, 12.108], [4.045, 9.175, 6.565], [5.998, 1.892, 11.344], [6.815, 3.069, 7.574], [0.403, 8.743, 5.575], [2.076, 5.134, 7.935], [9.358, 0.05, 8.786], [3.682, 5.298, 8.157], [0.218, 3.483, 5.382], [10.279, 6.094, 5.692], [7.656, 1.917, 5.455], [4.497, 7.825, 12.036], [0.623, 8.014, 12.785], [7.244, 5.015, 12.227], [4.66, 5.185, 14.145], [0.621, 7.326, 6.315], [3.676, 5.212, 9.802], [5.677, 2.631, 12.755], [5.219, 9.861, 10.269], [6.626, 9.297, 10.818], [2.228, 7.192, 6.105], [0.246, 9.189, 11.729], [4.264, 2.882, 6.266], [7.805, 0.562, 6.32], [8.265, 0.832, 7.865], [8.918, 2.064, 10.9], [5.852, 2.786, 10.011], [6.729, 5.145, 9.535], [6.435, 10.212, 6.316], [4.238, 3.925, 7.523], [1.972, 7.65, 13.581], [4.31, 6.599, 7.404], [1.389, 6.405, 10.223], [3.308, 7.849, 7.114], [2.213, 5.033, 10.569], [1.176, 7.669, 9.202], [9.764, 0.986, 10.03], [7.058, 3.302, 6.003], [8.102, 8.691, 10.657], [3.083, 7.19, 12.496], [5.545, 3.432, 5.386], [0.199, 7.421, 7.9], [7.534, 1.378, 11.451], [9.695, 7.367, 19.926], [0.301, 8.05, 15.631], [4.149, 3.792, 22.092], [0.267, 3.795, 23.567], [6.007, 8.822, 19.552], [3.26, 7.507, 18.306], [5.564, 5.547, 21.61], [3.034, 5.542, 21.804], [2.709, 0.291, 23.615], [9.494, 1.98, 17.947], [6.812, 2.041, 23.193], [3.077, 3.676, 18.308], [8.286, 5.542, 21.805], [6.813, 9.04, 23.193], [3.32, 2.386, 14.217], [1.648, 7.174, 19.441], [0.128, 0.836, 15.046], [7.958, 7.29, 23.617], [5.518, 3.795, 23.565], [5.562, 2.045, 21.607], [4.816, 5.607, 16.182], [1.564, 9.04, 23.194], [4.098, 5.538, 18.202], [1.867, 2.01, 18.038], [1.563, 5.541, 23.195], [4.15, 7.292, 22.094], [4.372, 2.033, 17.878], [9.653, 3.848, 19.968], [1.563, 2.041, 23.193], [0.267, 0.295, 23.566], [6.845, 1.442, 17.619], [9.4, 3.792, 22.093], [9.399, 7.294, 22.093], [0.267, 7.296, 23.569], [0.312, 2.046, 21.609], [1.594, 0.235, 19.773], [9.59, 0.258, 19.93], [0.191, 5.601, 19.514], [5.831, 5.515, 19.517], [3.036, 9.041, 21.805], [1.977, 9.103, 17.858], [9.93, 2.512, 14.186], [7.959, 0.291, 23.615], [6.818, 3.784, 19.166], [1.026, 9.815, 16.04], [4.39, 3.65, 19.924], [2.708, 7.289, 23.617], [3.035, 2.044, 21.804], [6.931, 7.12, 19.823], [8.285, 9.042, 21.805], [3.082, 0.323, 18.416], [2.709, 3.791, 23.618], [4.419, 7.358, 19.967], [9.399, 0.293, 22.092], [5.805, 3.616, 15.796], [5.845, 1.939, 19.421], [4.393, 0.443, 19.956], [4.148, 0.293, 22.092], [5.517, 0.296, 23.566], [0.314, 5.546, 21.61], [8.285, 2.043, 21.803], [5.516, 7.295, 23.568], [0.46, 9.023, 19.438], [0.314, 9.045, 21.609], [8.496, 6.609, 16.024], [6.975, 0.118, 19.716], [6.814, 5.541, 23.194], [5.564, 9.045, 21.61], [4.563, 9.116, 18.062], [6.466, 6.025, 17.48], [7.959, 3.791, 23.617], [0.343, 2.129, 19.449], [0.593, 4.021, 14.674], [4.534, 8.99, 15.25], [3.212, 4.204, 16.232], [1.721, 6.274, 14.43], [7.912, 3.48, 17.169], [10.433, 6.148, 15.704], [0.329, 5.566, 17.47], [8.216, 3.344, 14.708], [4.993, 8.631, 13.35], [5.522, 0.247, 15.218], [8.388, 0.23, 18.195], [3.086, 0.24, 16.231], [2.48, 8.939, 14.474], [3.606, 7.237, 16.289], [7.387, 8.688, 17.661], [2.641, 4.405, 14.076], [1.596, 4.041, 19.521], [4.607, 1.821, 15.81], [10.112, 9.715, 17.61], [6.048, 7.538, 15.613], [6.464, 4.069, 13.782], [2.353, 1.054, 13.038]]}, "structure_after_r2SCAN": {"cell_angstrom": [10.5, 10.5, 29.0], "elements": "O Si Si O O Si Si O O Si O O Si O O O O O Si O O O O O O O O O Si O O Si O O O Si Si O O O Si O O O Si O O Si O O Si Si Si O Si O O O O Si O O Si Si Si O Si Si O O O O O O Hf O Hf Hf O O O O Hf Hf O Hf O O O O O O Hf Hf O O Hf Hf O O Hf O O Hf Hf O O O O Hf Hf O O Hf O O Hf O O O O O Hf O O Hf O Hf O Hf O O O O Hf O O O Hf O O O O Hf O Zr O O Hg Zr O O O O Zr O O O O Zr O Zr O O Zr Hg", "tags": "0111010000010110100011110101010100000000111101111010001110010101110110011122112221212211122212112211221222211112112111221212121112222212112211211111111111111111111111", "positions_angstrom": [[0.079, 10.281, 7.734], [7.176, 7.313, 16.457], [6.856, 5.979, 10.888], [1.259, 3.816, 9.914], [1.404, 2.57, 7.53], [6.978, 3.587, 9.131], [5.028, 10.358, 7.098], [2.867, 2.865, 5.42], [10.083, 4.404, 7.754], [9.795, 4.608, 6.142], [2.537, 8.238, 8.502], [8.428, 3.217, 9.797], [1.362, 2.436, 5.909], [9.089, 9.292, 11.771], [4.908, 0.704, 11.111], [9.0, 10.304, 5.575], [8.014, 7.095, 10.703], [5.268, 10.115, 8.677], [1.043, 3.939, 8.33], [8.203, 4.44, 5.791], [8.622, 9.184, 9.21], [5.485, 6.686, 11.379], [9.678, 2.522, 12.173], [0.604, 8.827, 10.165], [4.459, 1.349, 6.795], [0.97, 0.031, 12.098], [0.972, 0.906, 5.518], [4.083, 8.786, 10.717], [0.024, 10.211, 6.096], [2.413, 4.506, 12.043], [4.045, 9.175, 6.565], [6.009, 1.865, 11.305], [6.815, 3.069, 7.574], [0.403, 8.743, 5.575], [2.076, 5.134, 7.935], [9.358, 0.05, 8.786], [3.682, 5.298, 8.157], [0.218, 3.483, 5.382], [10.279, 6.094, 5.692], [7.656, 1.917, 5.455], [4.452, 7.786, 11.956], [0.543, 7.945, 12.688], [7.267, 4.992, 12.111], [4.654, 5.154, 13.985], [0.621, 7.326, 6.315], [3.675, 5.218, 9.792], [5.772, 2.56, 12.753], [5.196, 9.847, 10.258], [6.591, 9.27, 10.816], [2.228, 7.192, 6.105], [0.217, 9.189, 11.696], [4.264, 2.882, 6.266], [7.805, 0.562, 6.32], [8.265, 0.832, 7.865], [8.906, 2.059, 10.836], [5.847, 2.829, 10.023], [6.729, 5.174, 9.456], [6.435, 10.212, 6.316], [4.238, 3.925, 7.523], [1.902, 7.539, 13.448], [4.31, 6.599, 7.404], [1.375, 6.406, 10.206], [3.308, 7.849, 7.114], [2.205, 5.034, 10.538], [1.173, 7.675, 9.195], [9.803, 1.001, 10.002], [7.058, 3.302, 6.003], [8.077, 8.704, 10.647], [3.035, 7.122, 12.374], [5.545, 3.432, 5.386], [0.199, 7.421, 7.9], [7.533, 1.316, 11.321], [9.573, 7.346, 19.662], [0.239, 7.884, 15.576], [4.023, 3.759, 21.81], [0.141, 3.762, 23.285], [5.872, 8.84, 19.278], [3.158, 7.454, 18.034], [5.438, 5.514, 21.328], [2.909, 5.509, 21.522], [2.583, 0.258, 23.333], [9.396, 1.92, 17.642], [6.687, 2.008, 22.911], [2.991, 3.666, 18.052], [8.16, 5.509, 21.523], [6.688, 9.007, 22.911], [3.42, 2.339, 14.158], [1.461, 7.043, 18.979], [0.029, 0.724, 14.903], [7.832, 7.257, 23.335], [5.392, 3.762, 23.283], [5.436, 2.012, 21.325], [4.81, 5.607, 15.984], [1.438, 9.006, 22.912], [4.124, 5.521, 17.992], [1.781, 1.986, 17.795], [1.437, 5.508, 22.913], [4.024, 7.259, 21.812], [4.271, 2.011, 17.666], [9.524, 3.771, 19.698], [1.437, 2.008, 22.911], [0.142, 0.262, 23.284], [6.689, 1.45, 17.26], [9.275, 3.759, 21.811], [9.274, 7.26, 21.811], [0.141, 7.263, 23.287], [0.187, 2.013, 21.327], [1.474, 0.202, 19.505], [9.464, 0.221, 19.634], [0.003, 5.547, 19.209], [5.788, 5.504, 19.278], [2.91, 9.008, 21.523], [1.892, 9.088, 17.628], [9.868, 2.436, 14.116], [7.833, 0.258, 23.333], [6.736, 3.737, 18.985], [0.936, 9.684, 15.827], [4.274, 3.613, 19.672], [2.582, 7.256, 23.335], [2.909, 2.01, 21.522], [6.807, 7.152, 19.571], [8.159, 9.009, 21.523], [2.978, 0.308, 18.158], [2.583, 3.758, 23.336], [4.284, 7.373, 19.704], [9.273, 0.26, 21.81], [5.775, 3.636, 15.675], [5.741, 1.931, 19.166], [4.306, 0.351, 19.677], [4.023, 0.26, 21.81], [5.391, 0.263, 23.284], [0.188, 5.513, 21.328], [8.16, 2.01, 21.521], [5.391, 7.262, 23.286], [0.318, 8.989, 19.157], [0.188, 9.012, 21.327], [8.334, 6.684, 15.512], [6.87, 0.134, 19.401], [6.688, 5.508, 22.912], [5.438, 9.012, 21.328], [4.491, 9.061, 17.725], [6.558, 5.955, 17.24], [7.833, 3.758, 23.335], [0.23, 2.077, 19.162], [0.615, 3.856, 14.537], [4.412, 8.984, 15.16], [3.102, 4.303, 16.078], [1.601, 6.156, 14.251], [7.949, 3.599, 17.064], [10.234, 6.031, 15.395], [-0.289, 5.334, 17.191], [8.249, 3.452, 14.661], [4.897, 8.612, 13.258], [5.611, 0.1, 15.05], [8.26, 0.208, 17.873], [3.126, 0.178, 15.999], [2.366, 8.844, 14.342], [3.47, 7.155, 16.066], [7.33, 8.664, 17.376], [2.626, 4.297, 13.996], [1.452, 4.068, 19.164], [4.838, 1.711, 15.697], [9.996, 9.675, 17.362], [5.879, 7.475, 15.471], [6.476, 4.098, 13.683], [2.363, 1.019, 13.065]]}, "run_times": ["melt and quench of 2 cells with the learned potential PET-MAD, 64 runs (166 atoms): 2,075 to 6,027 s each on 4 vCPUs (AMD EPYC, Intel Xeon).", "r²SCAN relaxation, 120 runs (166 atoms): 161 to 1,134 s each on 16 vCPUs (AMD EPYC, Intel Xeon).", "HSE06 single point, 3 runs (166 atoms): 475 to 554 s each on 16 vCPUs (AMD EPYC)."]}